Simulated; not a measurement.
{"formula": "LaPtSn2", "space_group": "Immm", "property": "orbital make-up of the electronic states", "method": {"name": "r²SCAN, with Löwdin's projections of the states", "program": "our DFT code", "known_error": "In our tests on 61 crystals, our DFT code and VASP agreed within 0.05 eV on a centre and 1 point on a share nine times in ten, but another choice of orbitals often changes a share by 10 to 60% of itself, and typically moves a centre by 0.1 eV, or by 0.3 for an early metal's d and 0.7 for a metal's p."}, "notes": ["Our DFT code projects the states on free atoms' orbitals, made orthogonal by Löwdin's method, and our own script averages over energy, so counts and shares are approximate.", "A shell's centre is the mean energy of the middle 80% of its filled states, over all its element's atoms, and its marks are the means around their 10% and 90% points. Its count includes its share of the bonds, so a formally empty shell has one too.", "Energies are from the Fermi level, and states are counted down to −12 eV, or −17 for La 5d, Sn 5s and Sn 5p. A shell may have gaps between its marks, so its centre is a mean and needn't be a level. Weight in a distant band can pull a mark far out, and the centre too.", "Densities of states are of both spins, and are converged to about 5%, except beside narrow peaks and in dips. Those at the Fermi level are averaged over about 0.1 eV, so beside a steep edge they take in its tail.", "The rest of the states lies in shells that aren't named, such as most elements' outer s, or in no orbital, as between the atoms. Most metals' empty p shells aren't projected on, so their neighbours' counts and shares take in part of that weight.", "The d shell of La is wide enough to take in part of the neighbours' states, so its weight in the filled states and at the Fermi level can be too high.", "The f shell of La is empty in the free atom, so its count is mixed in from other states, and its weight in the filled states and at the Fermi level depends much on the projection.", "These states are calculated without spin–orbit coupling, which would split Pt 5d and Sn 5p."], "structure": {"cell": {"a": 4.705, "b": 9.524, "c": 17.806}, "sites": [["La", "4g", 0, 0.2395, 0], ["La", "4i", 0, 0, 0.2045], ["Pt", "8l", 0, 0.2517, 0.3504], ["Sn", "4i", 0, 0, 0.4199], ["Sn", "4j", 0.5, 0, 0.0779], ["Sn", "8l", 0, 0.3427, 0.1979]], "relaxed_in": "r²SCAN", "starting_structure": "a calculated one from the Alexandria database"}, "values": {"filled_shells": {"La 5d": {"electrons_per_atom": 2.2, "centre_eV": -2.53, "lower_mark_eV": -7.4, "upper_mark_eV": -0.5}, "La 4f": {"electrons_per_atom": 0.2, "centre_eV": -1.77, "lower_mark_eV": -5.0, "upper_mark_eV": -0.2}, "Pt 5d": {"electrons_per_atom": 9.0, "centre_eV": -3.77, "lower_mark_eV": -5.1, "upper_mark_eV": -2.2}, "Sn 5s": {"electrons_per_atom": 1.4, "centre_eV": -7.72, "lower_mark_eV": -9.7, "upper_mark_eV": -2.8}, "Sn 5p": {"electrons_per_atom": 2.7, "centre_eV": -3.05, "lower_mark_eV": -6.5, "upper_mark_eV": -0.8}}, "states_at_the_fermi_level_per_eV_per_atom": 0.38, "mean_states_per_eV_per_atom_in_ranges_from_the_fermi_level": {"−1.5 to 0 eV": 0.5, "−0.3 to 0 eV": 0.33, "0 to 0.3 eV": 0.37, "0 to 1.5 eV": 0.53}, "shares_at_the_fermi_level_percent": {"La 5d": 36, "Sn 5p": 35, "Pt 5d": 12, "La 4f": 6, "Sn 5s": 5, "the rest": 7}, "states_at_the_fermi_level_per_eV_per_atom_of_its_element": {"La 5d": 0.54, "La 4f": 0.095, "Pt 5d": 0.18, "Sn 5s": 0.035, "Sn 5p": 0.26}}, "ground_state": {"method": "r²SCAN", "program": "our DFT code", "energy_above_hull_meV_per_atom": 0, "magnetic_order": "none"}, "notes_on_the_results": {"notes": ["Within 1.5 eV of the Fermi level the density of states, per eV and atom and averaged over about 0.1 eV, is highest (1.94) at the upper end of that range. Within 1.5 eV of the Fermi level it is lowest (0.27) at +0.50 eV."]}, "run_times": {"this_property": ["Our DFT code, r²SCAN single point with density of states (16 atoms, 8×8×8 k-mesh, 15×15×15 k-mesh for the density of states): 3.2 min on 16 vCPUs (AMD EPYC)."]}}